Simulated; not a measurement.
{"formula": "CsNaLiAs", "space_group": "P2_1/m", "property": "effective masses", "method": {"name": "r²SCAN+rVV10 without spin–orbit coupling or phonons, as the bare bands' conductivity masses, averaged over each edge's carriers at 300 K", "program": "The DFT code and BoltzTraP2 26.3.1", "known_error": "In our tests against HSE06 with spin–orbit coupling, r²SCAN's mean masses were 8% off for the electrons of 12 semiconductors and 13% off for the holes of nine, which were mostly too light."}, "notes": ["A carrier's mass is the harmonic mean over directions.", "The distance to the next band is the least at one k-point, among the states within 0.1 eV of the edge."], "caution": "The crystal's structure or ground state is in some doubt; see the notes after the results.", "values": {"electron_mass_mₑ": 0.21, "electron_masses_by_direction_mₑ": {"at 19° from [101]": 0.17, "at 15° from [10−1]": 0.23, "along b": 0.25}, "electron_density_of_states_mass_mₑ": 0.2, "effective_density_of_conduction_states_at_300_K_per_cm3": 2.3e+18, "conduction_bottom_at": "Γ", "distance_to_the_next_conduction_band_eV": 0.62, "hole_mass_mₑ": 0.85, "hole_masses_by_direction_mₑ": {"along b": 0.32, "along a": 2.6, "normal to the ab plane": 48}, "hole_density_of_states_mass_mₑ": 2.6, "effective_density_of_valence_states_at_300_K_per_cm3": 1e+20, "valence_top_at": "Γ", "distance_to_the_next_valence_band_eV": 0.16}, "structure": {"cell": {"a": 7.297, "b": 4.73, "c": 6.848, "beta": 91.93}, "sites": [["Cs", "2e", 0.226, 0.25, 0.0932], ["Na", "2e", 0.4601, 0.25, 0.6232], ["Li", "2e", 0.0653, 0.25, 0.5729], ["As", "2e", 0.77, 0.25, 0.3492]], "relaxed_in": "r²SCAN+rVV10", "starting_structure": "a calculated one from the Open Quantum Materials Database"}, "ground_state": {"method": "r²SCAN+rVV10", "program": "dft", "energy_above_hull_meV_per_atom": 22, "magnetic_order": "none"}, "notes_on_the_results": {"notes": ["The remaining notes are on the crystal's structure and ground state.", "At its size, the gap in r²SCAN+rVV10 is typically 20 to 40% too narrow, by our tests, and can be under half the real one."]}, "run_times": {"this_property": ["r²SCAN+rVV10 single point with band energies, 6 runs (8 atoms, 100 k-points): from 4 s (bands at 70 k-points) to 10 s (bands at 320 k-points) on 16 vCPUs, summing to 48 s.", "BoltzTraP2, band interpolation and Boltzmann transport (8 atoms, 4 bands, 648 irreducible k-points): 23 s on 4 vCPUs (AMD EPYC).", "Together these used 14 vCPU-minutes."]}}